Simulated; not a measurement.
{"formula": "NbIr3Al2", "space_group": "P4/mmm", "property": "plasma frequency and Fermi velocity", "method": {"name": "r²SCAN", "program": "The DFT code and BoltzTraP2 26.3.1", "known_error": "In our tests on 28 metals, its plasma frequencies missed the measured ones by 13% in the median and were mostly too high, most of all in the magnets Fe and FeSn, at 1.7 and 2.6 times the measured."}, "notes": ["BoltzTraP2 interpolated the bands from 546 irreducible k-points. The sums over the Fermi surface are at 300 K, without spin–orbit coupling. The plasma frequency is Drude's, unscreened. All electrons are taken to have one mean free path λ, which isn't calculated. Correlations that make electrons heavier are left out."], "structure": {"cell": {"a": 2.915, "c": 10.039}, "sites": [["Nb", "1a", 0, 0, 0], ["Ir", "1d", 0.5, 0.5, 0.5], ["Ir", "2h", 0.5, 0.5, 0.1918], ["Al", "2g", 0, 0, 0.3441]], "relaxed_in": "r²SCAN", "starting_structure": "a calculated one from the Alexandria database"}, "values": {"plasma_frequency_eV": 6.12, "rms_fermi_velocity_1e5_m_per_s": 8.62, "resistivity_times_mean_free_path_1e-16_ohm_m2": 11.8, "lowest_plasma_frequency_eV": 5.94, "highest_plasma_frequency_eV": 6.2, "resistivity_times_mean_free_path_along_best_axis_1e-16_ohm_m2": 10.9, "resistivity_times_mean_free_path_along_worst_axis_1e-16_ohm_m2": 13.9}, "ground_state": {"method": "r²SCAN", "program": "dft", "energy_above_hull_meV_per_atom": 0, "magnetic_order": "none"}, "notes_on_the_results": {"notes": ["The plasma frequency is 6.20 eV in the ab plane and 5.94 along c, with a root mean square of 6.12. On their own k-mesh, these sums have 0.27 states per eV and atom at the Fermi level.", "The resistivity times λ is 10.9 × 10⁻¹⁶ Ω m² in the ab plane and 13.9 along c, with a harmonic mean of 11.8."]}, "run_times": {"this_property": ["r²SCAN single point with band energies, 4 runs (6 atoms, 512 k-points): from 11 s (bands at 98 k-points) to 16 s (bands at 320 k-points) on 4 vCPUs (AMD EPYC), summing to 57 s.", "r²SCAN single point with band energies (6 atoms, 512 k-points, bands at 546 k-points): 8 s on 16 vCPUs (AMD EPYC).", "BoltzTraP2, band interpolation and Boltzmann transport, 3 runs (6 atoms): from 10 s (6 bands, 98 irreducible k-points) to 15 s (7 bands, 546 irreducible k-points) on 4 vCPUs (AMD EPYC), summing to 39 s.", "Together these used 8.5 vCPU-minutes."]}}